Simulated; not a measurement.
{"formula": "NiRh2O4", "space_group": "I4_1md", "property": "surface energy and band edges", "of": {"face": "(1 1 0)", "termination": "half a plane of Ni, with 2 O at 0.97 Å beneath it as cut"}, "method": {"name": "r²SCAN+U (U = 2.4 eV on Ni) on a slab", "program": "dft"}, "notes": ["The cut leaves half of one plane on each side, and a face that ends in a whole plane can have very different values.", "The cut breaks 11.2 Rh–O (2.04 to 2.06 Å) and 5.6 Ni–O (1.97 to 2.01 Å) bonds per nm², for the two new faces together.", "In the slab, the orbitals that have a U started from the crystal's own filling. The free atoms were slightly shaken. The outer ions' other fillings weren't searched, and one may lie lower.", "The slab is bare and stoichiometric. A learned potential (PET-OMat) chose its cut and starting positions, from which r²SCAN+U relaxed it.", "The remaining notes are on the crystal's structure and ground state.", "In our tests on oxides of divalent Mn or Ni, the gap in r²SCAN with a U was mostly too narrow, by up to 1.8 eV.", "r²SCAN+U can choose the wrong magnetic order, or give one to a crystal that really has none.", "With a U, an order of the d orbitals can distort a crystal far more than it really does."], "caution": "Some of these results are doubtful; see the notes after them.", "structure": {"cell": {"a": 6.106, "c": 8.269}, "sites": [["Ni", "4a", 0, 0, 0], ["Rh", "8b", 0, 0.2486, 0.6172], ["O", "8b", 0, 0.2196, 0.3685], ["O", "8b", 0, 0.2723, 0.8628]], "relaxed_in": "r²SCAN+U (U = 2.4 eV on Ni)", "starting_structure": "a calculated one from the Materials Project", "slab": {"atoms": 84, "thickness_A": 13.0, "surface_cell": {"a": 8.27, "b": 8.63, "gamma": 90.0}}}, "values": {"surface_energy_J_per_m2": null, "ionisation_energy_eV": null, "electron_affinity_eV": null}, "ground_state": {"method": "r²SCAN+U", "program": "dft", "energy_above_hull_meV_per_atom": 50, "magnetic_order": "antiferromagnetic"}, "notes_on_the_results": {"notes": ["Those differ slightly, which adds to the error of any difference between the runs, and can by itself fail a check.", "The slab, or the cell that it's set against, may not have kept the crystal's state of spins and orbitals, since the slab has under a quarter of that cell's gap. So its figures are unreliable, and none is given as a value.", "The remaining notes are on the crystal's structure and ground state.", "The crystal's relaxation began in space group I4_1/amd with 14 atoms in the primitive cell, and didn't keep that symmetry."], "on_the_method": {"known_error": "None applies, since it gives no value."}}, "run_times": {"this_property": ["The learned potential PET-OMat, first guess at the structure, which DFT may not use (28 atoms): 9 s on 4 vCPUs (Intel Xeon).", "The learned potential PET-OMat, screening and relaxations of candidate slabs, 4 runs: from 73 s (at most 96 atoms, 1 face) to 9.3 min (at most 184 atoms, 8 faces) on 16 vCPUs, summing to 17 min.", "r²SCAN+U single point, 17 runs (spin-polarised): from 77 s (56 atoms, 16 k-points, cell with vacuum) to 33 min (84 atoms, 81 k-points, cell with vacuum) on 16 vCPUs, summing to 3.3 h.", "r²SCAN+U single point, 3 runs (28 atoms, spin-polarised): from 20 s (48 k-points) to 37 s (54 k-points) on 4 vCPUs, summing to 85 s.", "r²SCAN+U single point, 4 runs (140 atoms, spin-polarised, cell with vacuum): from 17 min to 50 min (both of those: 54 k-points) on 32 vCPUs (AMD EPYC), summing to 2.5 h.", "r²SCAN+U relaxation in a fixed cell, with its SCF unconverged (84 atoms, 6 k-points, spin-polarised, cell with vacuum): 28 min on 16 vCPUs (Intel Xeon).", "r²SCAN+U relaxation in a fixed cell (84 atoms, 6 k-points, spin-polarised, cell with vacuum, 9 steps): 3.9 h on 32 vCPUs (AMD EPYC).", "r²SCAN+U relaxation in a fixed cell, 12 runs (spin-polarised): from 59 s (28 atoms, 40 k-points, 6 steps) to 24 min (84 atoms, 36 k-points, cell with vacuum, 6 steps) on 16 vCPUs, summing to 95 min.", "r²SCAN+U relaxation in a fixed cell (84 atoms, 24 k-points, spin-polarised, cell with vacuum, 6 steps): 24 s on one H100 GPU.", "r²SCAN+U relaxation in a fixed cell (140 atoms, 24 k-points, spin-polarised, cell with vacuum, 7 steps): 23 min on 32 vCPUs (AMD EPYC).", "HSE06 single point with band energies (28 atoms, 32 k-points, bands at 2 k-points, spin-polarised): 1.9 min on 16 vCPUs (AMD EPYC).", "r²SCAN+U single point with band energies (28 atoms, 32 k-points, bands at 1 k-point, spin-polarised): 33 s on 4 vCPUs (AMD EPYC).", "HSE06 single point, with its SCF unconverged (84 atoms, 8 k-points, spin-polarised, cell with vacuum): 40 min on 32 vCPUs (AMD EPYC).", "HSE06 single point, with its SCF unconverged (56 atoms, 16 k-points, spin-polarised, cell with vacuum): 55 min on 16 vCPUs (AMD EPYC).", "HSE06 single point, unfinished (84 atoms, 8 k-points, spin-polarised, cell with vacuum): 20 h on 32 vCPUs (AMD EPYC).", "HSE06 single point, unfinished (56 atoms, 16 k-points, spin-polarised, cell with vacuum): 20 h on 16 vCPUs (AMD EPYC).", "Together these used 1305 vCPU-hours and 24 s of an H100.", "These runs were for 6 cuts of its faces together."]}}